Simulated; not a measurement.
{"material": "amorphous MgAl₂O₄", "defect": "interstitial Ag", "method": "These results are calculated by density functional theory, in the hybrid HSE06 unless a key names another functional. The film is modelled by 6 periodic cells, with no surface, which were chosen from 8 for a low energy and a wide gap. First the learned potential PET-MAD-S 1.6 quenched them from the melt at about 60 K/ps, with springs to keep hot anions from pairing. r²SCAN then aged each by keeping whichever of over 100 local disturbances lowered it, and r²SCAN+rVV10 relaxed it to zero stress. Plain r²SCAN then relaxed its atoms once more. Each site is a random hollow of a cell. The film only relaxes about the defect, and isn't melted or annealed with it, so an impurity that was there during growth may be bonded otherwise. The search can move the defect by a bond or more, and to another place at each charge. Our plane-wave PAW DFT code relaxed each charge at fixed volume and spin, first in r²SCAN (500 eV) from distorted starts and from the neighbouring charges' structures, and then in HSE06 (450 eV) from the best of those, at the k-point (¼, ¼, ¼), with Γ too for the band edges. Spin–orbit coupling and zero-point motion are left out. Charged cells have Kumagai and Oba's correction, and vertical levels that of Gake et al., both in our own code, with the film's dielectric constants from perturbation theory in r²SCAN, at Γ in one to three of its cells.", "known_error": "In our tests, mostly on vacancies, H and main-group guests in oxides and nitrides, a site's thermodynamic level in HSE06 moved by 0.05 eV in VASP at the same structures (root mean square), by 0.2 in a cell four times as large, and by 0.2 with 60% more starts, which moved a mean of six sites by 0.1. Most hardly moved, and a few by 1 eV or more. Those starts moved HSE06's vertical levels by 0.4 eV, and formation energies in both HSE06 and r²SCAN by 0.2, apart from two sites in Si₃N₄. Where we compared them, HSE06's gaps of such cells lay from about 1.5 eV under measured ones (SiO₂ and AlN) to about 1 over (Nb₂O₅), so whether a level near an edge is in a real film's gap isn't settled.", "check_against_measurements": "In HSE06, eleven vertical levels in amorphous oxides were 0.9 eV from measured absorption, photoemission and detrapping energies (root mean square), which misses our bar of 0.6, though an absorption also has the attraction that these leave out. The error in a change was 1.2 eV, against 2.1 for predicting none. HSE06's thermodynamic levels in two silicate glasses failed against redox potentials in melts: under 80% of pairs were in order, and changes were worse than predicting none. A melt compensates each charge and these cells don't, and the errors follow the defect's charge, by about 1 eV for each unit.", "definitions": "A level is the Fermi level at which two relaxed charges are equal in energy, whatever barrier lies between them. A vertical level keeps the atoms of its first charge, and has no attraction between electron and hole. Each method's edges are its own highest filled and lowest empty levels of the same cell with nothing added. They can be tail states, and they and the film's own traps can lie on the miscoordinated atoms that a fast quench leaves. U is the level at which a charge gains an electron less that at which it loses one. It is given only at sites where every carrier is on or beside the defect, and the spin on the Ag changes in both steps with no bond between anions made or broken, so its mean needn't be the difference of the mean levels. A carrier counts as spread if under about half of it lies in a sphere of 15 atoms' volume. So small a cell can't hold a shallow, hydrogen-like state. A state with no unpaired electron is spin-restricted. Each method has its own state of each charge, which is the lowest that it found, except that one with a spread carrier has to be 0.7 eV lower to count, and one with a carrier trapped elsewhere 0.5 eV. Charges that weren't tried can be lower, as the film itself can trap further carriers. A bond is any contact within 0.45 Å of the covalent radii's sum that no third atom bridges at over 80°. Formation energies have the Fermi level at the method's own valence edge, and exchange atoms with fcc Ag. They leave out what the glass itself gained, where undoing the defect shows a gain. If the Ag held all the change, its formal valence would be the charge. An atom's spin or share is that in its Voronoi cell.", "charges_tried": ["+3", "+2", "+1", "0", "−1"], "site": "2 of 6", "place_angstrom": [5.95, 7.76, 8.2], "the_host_cells_atoms_by_number_of_bonds_in_r2scan": {"Al": {"4": 19, "5": 10, "6": 1}, "Mg": {"4": 4, "5": 9, "6": 2}, "O": {"3": 37, "4": 21, "5": 2}}, "structure_before_relaxing_made_from_the_r2scan_host": {"lattice_angstrom": [[10.56, -0.087, -0.079], [-0.087, 10.398, -0.064], [-0.079, -0.064, 10.537]], "positions_angstrom": {"Al1": [5.94, 4.64, 3.95], "Al2": [5.95, 8.76, 10.22], "Al3": [5.32, 10.09, 2.38], "Al4": [1.57, 4.06, 5.1], "Al5": [8.89, 0.0, 6.68], "Al6": [9.71, 3.0, 6.85], "Al7": [7.87, 10.24, 4.1], "Al8": [3.29, 1.62, 6.0], "Al9": [7.21, 6.09, 9.44], "Al10": [3.18, 3.06, 10.16], "Al11": [3.85, 9.22, 8.39], "Al12": [7.29, 5.31, 6.71], "Al13": [7.19, 7.39, 4.43], "Al14": [5.62, 9.8, 5.71], "Al15": [7.66, 0.69, 9.35], "Al16": [1.58, 4.3, 8.34], "Al17": [3.23, 5.03, 2.87], "Al18": [1.91, 7.24, 1.39], "Al19": [8.94, 4.17, 0.92], "Al20": [9.5, 0.74, 1.58], "Al21": [7.02, 2.3, 2.41], "Al22": [2.99, 9.63, 4.07], "Al23": [2.11, 7.1, 7.51], "Al24": [0.29, 9.25, 0.01], "Al25": [0.28, 5.65, 2.69], "Al26": [8.62, 8.23, 8.34], "Al27": [1.85, 6.88, 4.58], "Al28": [1.07, 2.92, 1.7], "Al29": [1.96, 0.83, 8.61], "Al30": [5.17, 1.2, 8.77], "Mg31": [10.23, 6.02, 9.62], "Mg32": [6.69, 2.31, 6.57], "Mg33": [3.83, 2.1, 2.9], "Mg34": [4.25, 4.38, 7.03], "Mg35": [10.3, 2.08, 9.4], "Mg36": [4.41, 6.1, 9.24], "Mg37": [8.94, 4.28, 4.41], "Mg38": [4.57, 6.79, 5.51], "Mg39": [6.35, 3.65, 9.91], "Mg40": [0.56, 1.37, 4.51], "Mg41": [9.75, 6.82, 6.17], "Mg42": [5.39, 6.77, 1.65], "Mg43": [0.98, 9.42, 6.35], "Mg44": [2.75, 0.15, 0.73], "Mg45": [10.33, 8.89, 3.32], "O46": [0.87, 0.31, 9.89], "O47": [1.13, 6.06, 8.43], "O48": [6.85, 2.01, 8.51], "O49": [5.71, 8.7, 1.39], "O50": [0.41, 5.51, 4.59], "O51": [5.92, 5.77, 0.06], "O52": [4.77, 2.57, 9.85], "O53": [8.52, 5.19, 10.15], "O54": [1.61, 4.31, 2.65], "O55": [6.11, 6.34, 3.42], "O56": [0.61, 6.15, 0.96], "O57": [1.29, 9.89, 4.38], "O58": [5.68, 4.97, 5.69], "O59": [5.03, 10.1, 7.43], "O60": [9.62, 1.39, 7.53], "O61": [6.12, 9.73, 3.87], "O62": [10.45, 3.32, 0.46], "O63": [2.68, 2.33, 1.16], "O64": [8.12, 0.9, 2.69], "O65": [4.63, 2.36, 6.94], "O66": [4.52, 8.06, 9.48], "O67": [2.53, 2.45, 4.56], "O68": [10.39, 3.8, 8.21], "O69": [9.96, 8.0, 9.45], "O70": [9.0, 1.08, -0.07], "O71": [9.61, 8.75, 6.77], "O72": [0.25, 1.66, 2.55], "O73": [1.13, 7.42, 6.07], "O74": [-0.03, 3.13, 5.34], "O75": [9.53, 0.26, 4.97], "O76": [7.96, 9.85, 8.13], "O77": [8.36, 6.48, 7.75], "O78": [3.07, 4.66, 9.46], "O79": [8.13, 3.71, 6.42], "O80": [8.14, 6.05, 5.21], "O81": [3.52, 0.34, 9.36], "O82": [7.22, 0.48, 5.85], "O83": [3.3, 7.98, 4.54], "O84": [6.11, 8.03, 5.73], "O85": [5.53, 1.43, 2.25], "O86": [2.94, 5.44, 4.57], "O87": [2.28, 4.03, 6.73], "O88": [1.94, 0.85, 6.87], "O89": [2.26, 8.82, 7.86], "O90": [4.11, 0.25, 5.17], "O91": [1.86, 2.53, 9.07], "O92": [3.5, 10.23, 2.47], "O93": [10.05, 9.51, 1.48], "O94": [7.49, 3.19, 0.99], "O95": [1.05, 7.36, 3.04], "O96": [9.29, 4.79, 2.52], "O97": [6.24, 5.06, 8.22], "O98": [1.91, 8.72, 0.55], "O99": [3.41, 6.4, 1.8], "O100": [7.15, 3.38, 3.81], "O101": [6.13, 0.09, 10.0], "O102": [7.28, 7.84, 9.6], "O103": [3.73, 6.42, 7.29], "O104": [4.6, 3.99, 2.98], "O105": [8.44, 8.5, 3.86], "Ag106": [5.95, 7.76, 8.2]}}, "gap_in_hse06_ev": 5.35, "gap_in_r2scan_ev": 4.29, "levels": [{"charges": "+3/+2", "above_valence_edge_in_hse06_ev": -0.22, "below_conduction_edge_in_hse06_ev": 5.57, "above_valence_edge_in_r2scan_ev": -0.83, "notes_on_hse06": ["Here it lies below the valence edge, so charge +3 is at best metastable."]}, {"charges": "+2/+1", "above_valence_edge_in_hse06_ev": 0.51, "below_conduction_edge_in_hse06_ev": 4.84, "above_valence_edge_in_r2scan_ev": -0.09}, {"charges": "+1/0", "above_valence_edge_in_hse06_ev": 4.88, "below_conduction_edge_in_hse06_ev": 0.47, "above_valence_edge_in_r2scan_ev": 3.97}, {"charges": "0/−1", "above_valence_edge_in_hse06_ev": 4.11, "below_conduction_edge_in_hse06_ev": 1.24, "above_valence_edge_in_r2scan_ev": 3.27}, {"charges": "+1/−1", "above_valence_edge_in_hse06_ev": 4.49, "below_conduction_edge_in_hse06_ev": 0.86, "above_valence_edge_in_r2scan_ev": 3.62}], "vertical_levels": [{"from_charge": "+3", "to_charge": "+2", "above_valence_edge_in_hse06_ev": 1.26, "below_conduction_edge_in_hse06_ev": 4.09}, {"from_charge": "+2", "to_charge": "+3", "above_valence_edge_in_hse06_ev": -1.36, "below_conduction_edge_in_hse06_ev": 6.71, "notes_on_hse06": ["Here it lies within the valence band."]}, {"from_charge": "+2", "to_charge": "+1", "above_valence_edge_in_hse06_ev": 2.18, "below_conduction_edge_in_hse06_ev": 3.17}, {"from_charge": "+1", "to_charge": "+2", "above_valence_edge_in_hse06_ev": -0.68, "below_conduction_edge_in_hse06_ev": 6.03, "notes_on_hse06": ["Here it lies within the valence band."]}, {"from_charge": "0", "to_charge": "+1", "above_valence_edge_in_hse06_ev": 3.49, "below_conduction_edge_in_hse06_ev": 1.86}, {"from_charge": "0", "to_charge": "−1", "above_valence_edge_in_hse06_ev": 5.8, "below_conduction_edge_in_hse06_ev": -0.45, "notes_on_hse06": ["Here it lies within the conduction band."]}, {"from_charge": "−1", "to_charge": "0", "above_valence_edge_in_hse06_ev": 2.03, "below_conduction_edge_in_hse06_ev": 3.32}], "u_by_charge_in_hse06_ev": {"+2": 0.73, "+1": 4.37, "0": -0.77}, "states_in_hse06": [{"charge": "+3", "unpaired_electrons": 0, "carriers": "on or beside the defect", "formation_energy_in_r2scan_ev": 0.97, "correction_included_in_hse06_ev": 2.88, "bonds_of_the_added_Ag": "O at 1.95, O at 2.00, O at 2.04, O at 2.05, O at 2.54 Å", "other_minima": [{"uncorrected_energy_over_this_in_hse06_ev": 0.08, "unpaired_electrons": 2, "carriers": "some trapped elsewhere in the film"}, {"uncorrected_energy_over_this_in_hse06_ev": 0.54, "unpaired_electrons": 0}], "unpaired_electrons_tried_in_either_method": [0, 2], "starts": {"HSE06": 3, "r²SCAN": 19}, "largest_force_ev_per_angstrom": 0.023, "relaxed_positions_of_atoms_that_moved_over_0.15_angstrom": {"Al2": [5.78, 8.82, 10.3], "Al12": [7.26, 5.14, 6.67], "Al13": [7.35, 7.21, 4.33], "Al14": [5.55, 9.79, 5.54], "Al26": [8.93, 8.29, 8.28], "Al30": [5.11, 1.41, 8.9], "Mg31": [10.35, 5.96, 9.71], "Mg36": [4.24, 6.12, 9.42], "Mg38": [4.51, 6.67, 5.44], "Mg41": [9.97, 6.73, 5.93], "O47": [1.0, 6.03, 8.25], "O52": [4.7, 2.7, 9.98], "O59": [5.07, 9.37, 7.27], "O65": [4.64, 2.2, 7.11], "O66": [4.35, 8.07, 9.63], "O73": [1.26, 7.49, 6.0], "O77": [8.06, 6.7, 7.71], "O78": [2.92, 4.7, 9.47], "O81": [3.57, 0.39, 9.19], "O84": [6.15, 7.92, 5.59], "O102": [7.03, 7.87, 9.47], "Ag106": [6.45, 7.94, 7.51]}}, {"charge": "+2", "unpaired_electrons": 1, "carriers": "on or beside the defect", "lowest_of_the_charges_tried_at_fermi_levels": "below 0.51 eV", "formation_energy_in_r2scan_ev": 0.15, "correction_included_in_hse06_ev": 1.49, "bonds_of_the_added_Ag": "O at 2.04, O at 2.16, O at 2.23, O at 2.31 Å", "atoms_with_most_spin": [{"atom": "Ag106", "spin": 0.42}, {"atom": "O59", "spin": 0.18, "from_the_added_atom_angstrom": 2.2, "bonds": "Al at 1.75, Al at 1.81, Ag at 2.16 Å"}, {"atom": "O84", "spin": 0.17, "from_the_added_atom_angstrom": 2.0, "bonds": "Al at 1.84, Al at 1.93, Mg at 2.02, Ag at 2.04 Å"}, {"atom": "O77", "spin": 0.13, "from_the_added_atom_angstrom": 2.3, "bonds": "Al at 1.90, Al at 1.97, Al at 2.07, Ag at 2.31, Mg at 2.33 Å"}], "other_minima": [{"uncorrected_energy_over_this_in_hse06_ev": 0.08, "unpaired_electrons": 1}], "unpaired_electrons_tried_in_either_method": [1], "starts": {"HSE06": 2, "r²SCAN": 15}, "largest_force_ev_per_angstrom": 0.034, "relaxed_positions_of_atoms_that_moved_over_0.15_angstrom": {"Al13": [7.29, 7.25, 4.32], "Al14": [5.54, 9.82, 5.52], "Al26": [8.82, 8.26, 8.35], "Al30": [5.13, 1.37, 8.88], "Mg38": [4.49, 6.7, 5.42], "Mg41": [9.86, 6.77, 6.07], "O52": [4.74, 2.66, 9.98], "O59": [5.02, 9.59, 7.25], "O65": [4.63, 2.22, 7.09], "O77": [8.23, 6.58, 7.73], "O84": [6.07, 7.96, 5.5], "Ag106": [6.38, 7.94, 7.52]}}, {"charge": "+1", "unpaired_electrons": 0, "carriers": "on or beside the defect", "lowest_of_the_charges_tried_at_fermi_levels": "above 0.51 eV and below 4.49 eV", "formation_energy_in_r2scan_ev": 0.06, "correction_included_in_hse06_ev": 0.54, "bonds_of_the_added_Ag": "O at 2.12, O at 2.37, O at 2.46, Al at 2.79, Al at 2.90 Å", "other_minima": [{"uncorrected_energy_over_this_in_hse06_ev": 0.07, "unpaired_electrons": 0}], "unpaired_electrons_tried_in_either_method": [0, 2], "starts": {"HSE06": 2, "r²SCAN": 11}, "largest_force_ev_per_angstrom": 0.01, "relaxed_positions_of_atoms_that_moved_over_0.15_angstrom": {"Al14": [5.56, 9.9, 5.61], "Mg38": [4.51, 6.73, 5.38], "O61": [6.1, 9.88, 3.84], "O84": [6.01, 8.08, 5.52], "Ag106": [6.09, 7.73, 7.62]}}, {"charge": "0", "unpaired_electrons": 1, "carriers": "on or beside the defect", "formation_energy_in_r2scan_ev": 4.03, "bonds_of_the_added_Ag": "O at 2.19, Al at 2.74, Al at 2.75, Al at 2.79, Mg at 2.94 Å", "atoms_with_most_spin": [{"atom": "Ag106", "spin": 0.3}], "unpaired_electrons_tried_in_either_method": [1], "starts": {"HSE06": 1, "r²SCAN": 12}, "largest_force_ev_per_angstrom": 0.042, "relaxed_positions_of_atoms_that_moved_over_0.15_angstrom": {"Al14": [5.55, 9.94, 5.6], "O61": [6.09, 10.04, 3.83], "O77": [8.57, 6.42, 7.82], "O84": [5.94, 8.15, 5.39], "O85": [5.51, 1.5, 2.11], "O97": [6.4, 4.84, 8.28], "O102": [7.42, 7.85, 9.77], "Ag106": [6.13, 7.67, 7.52]}}, {"charge": "−1", "unpaired_electrons": 0, "carriers": "on or beside the defect", "lowest_of_the_charges_tried_at_fermi_levels": "above 4.49 eV", "formation_energy_in_r2scan_ev": 7.31, "correction_included_in_hse06_ev": -0.13, "bonds_of_the_added_Ag": "O at 2.24, Al at 2.55, Al at 2.61, Al at 2.71, Mg at 2.89 Å", "unpaired_electrons_tried_in_either_method": [0], "starts": {"HSE06": 1, "r²SCAN": 12}, "largest_force_ev_per_angstrom": 0.019, "relaxed_positions_of_atoms_that_moved_over_0.15_angstrom": {"Al2": [5.86, 8.82, 10.51], "Al3": [5.14, 10.29, 2.56], "Al9": [7.17, 6.45, 10.1], "Al12": [7.73, 5.36, 7.05], "Al26": [8.96, 8.12, 8.13], "Mg32": [6.56, 2.9, 6.83], "Mg33": [3.73, 2.21, 2.87], "Mg38": [4.53, 6.65, 5.41], "Mg41": [9.89, 6.79, 5.88], "Mg44": [3.31, -0.47, 0.76], "O46": [0.78, 0.27, 9.76], "O47": [1.37, 6.01, 8.66], "O48": [6.93, 1.87, 8.46], "O49": [4.9, 9.06, 1.37], "O50": [0.27, 5.62, 4.64], "O51": [5.8, 5.6, 0.07], "O52": [4.89, 2.44, 9.95], "O54": [1.48, 4.33, 2.82], "O58": [5.37, 4.74, 5.59], "O63": [2.72, 2.76, 1.2], "O65": [4.59, 2.28, 7.12], "O71": [9.75, 8.76, 6.62], "O76": [8.17, 9.73, 8.15], "O77": [9.16, 6.32, 7.65], "O78": [3.36, 4.51, 9.17], "O79": [8.31, 3.76, 6.39], "O80": [8.03, 6.08, 5.34], "O82": [7.29, 0.3, 5.83], "O85": [5.49, 1.56, 2.35], "O92": [3.32, 10.53, 2.63], "O97": [6.4, 4.59, 8.01], "O102": [6.95, 7.71, 11.28], "Ag106": [6.47, 7.61, 7.87]}}]}